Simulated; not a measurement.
{"formula": "BaCaAu5Si2", "space_group": "P4/mmm", "property": "relaxed structure and formation energy", "method": {"name": "r²SCAN", "program": "dft", "known_error": "On alloys and other crystals with few anions or none in our tests, it missed measured formation enthalpies by 0.05 eV per atom and volumes by 1.5% on average. Its competing phases and elements may have used any of our builds. Put on one zero, their energies agreed within 0.13 meV per atom in nine of ten, but about one magnetic run in fifty ended in another state."}, "notes": ["The values with spin–orbit coupling rest on a further run, with no atom moved. All the others leave it out.", "The hull is built from a list of measured and predicted phases of these elements, in the same method. Most of those were relaxed by a learned potential and then loosely by DFT, which in a few left the potential's cell as it was.", "In our tests the cohesive energies of 22 transition metals missed by 0.4 eV per atom on average, and a compound carries its elements' errors in proportion.", "The states at the Fermi level are averaged over about 0.1 eV.", "A label such as Au1 counts that element's sites, in the structure's order.", "The formation energy is relative to bcc Ba, fcc Ca, fcc Au and diamond Si.", "Our list of phases has no other structure of this formula, so none was compared."], "structure": {"cell": {"a": 4.759, "c": 9.63}, "sites": [["Ba", "1a", 0, 0, 0], ["Ca", "1b", 0, 0, 0.5], ["Au", "1c", 0.5, 0.5, 0], ["Au", "4i", 0, 0.5, 0.3041], ["Si", "2h", 0.5, 0.5, 0.2507]], "relaxed_in": "r²SCAN", "before_relaxation": {"source": "a calculated one from the Alexandria database", "space_group": "P4/mmm", "cell": {"a": 4.788, "c": 9.784}, "sites": [["Ba", "1a", 0, 0, 0], ["Ca", "1b", 0, 0, 0.5], ["Au", "1c", 0.5, 0.5, 0], ["Au", "4i", 0, 0.5, 0.3037], ["Si", "2h", 0.5, 0.5, 0.2479]]}}, "values": {"formation_energy_eV_per_atom": -0.532, "energy_above_hull_meV_per_atom": 87, "cohesive_energy_eV_per_atom": 3.93, "band_gap_eV": 0.0, "states_at_fermi_level_per_eV_per_atom": 0.28, "unenhanced_sommerfeld_coefficient_mJ_per_K2_per_mol_of_atoms": 0.67, "density_g_per_cm3": 9.28, "volume_Å3_per_atom": 24.23, "magnetic_order": "none", "formation_energy_with_spin_orbit_eV_per_atom": -0.534, "band_gap_with_spin_orbit_eV": 0.0, "states_at_fermi_level_with_spin_orbit_per_eV_per_atom": 0.29, "dimensions_of_bonding": 3, "is_polar": false, "nearest_neighbours_Å": {"Au–Si": 2.41, "Ca–Au": 3.04, "Ba–Au": 3.36}, "neighbours": {"Ba": "12 Au (4 at 3.36 and 8 at 3.77 Å)", "Ca": "8 Au at 3.04 Å [cube]", "Au1": "2 Si at 2.41 Å (180° apart) and 4 Ba at 3.36 Å", "Au2": "2 Si at 2.43 Å (156° apart), 2 Ca at 3.04 Å, 7 Au (4 at 3.36 and 3 at 3.77 Å) and 2 Ba at 3.77 Å", "Si": "5 Au (1 at 2.41 and 4 at 2.43 Å) [square pyramid]"}, "lowest_mixture_of_other_formulas": [{"formula": "BaAu3Si", "space_group": "P4/nmm", "share_of_atoms": 0.556, "formation_energy_eV_per_atom": -0.612, "structure_is_from": "OQMD"}, {"formula": "CaAuSi", "space_group": "Imm2", "share_of_atoms": 0.167, "formation_energy_eV_per_atom": -0.744, "structure_is_from": "OQMD"}, {"formula": "Ca3Au9Si2", "space_group": "Pnnm", "share_of_atoms": 0.156, "formation_energy_eV_per_atom": -0.593, "structure_is_by_analogy": true}, {"formula": "Ca2Au6Si3", "space_group": "P-62m", "share_of_atoms": 0.122, "formation_energy_eV_per_atom": -0.515, "structure_is_from": "Alexandria"}], "energy_above_that_mixture_meV_per_atom": 87}, "notes_on_the_results": {"notes": ["DFT reaches this structure both by itself and after a learned potential has taken the relaxation's first steps. No distortion of lower symmetry was looked for, except any that an order of spins or orbitals brings, so the crystal may be unstable against one.", "No lower state came from starting with parallel spins."]}, "run_times": {"relaxation_and_ground_state": ["The learned potential PET-MAD, first guess at the structure, which DFT may not use (9 atoms): 11 s on 4 vCPUs (Intel Xeon).", "r²SCAN single point, 6 runs (9 atoms): from 16 s (75 k-points, spin-polarised) to 42 s (432 k-points) on 4 vCPUs (Intel Xeon), summing to 2.5 min.", "r²SCAN relaxation, 2 runs (9 atoms): 16 s (64 k-points, 4 steps) and 33 s (192 k-points, 7 steps) on 4 vCPUs (Intel Xeon).", "r²SCAN single point with band energies (9 atoms, 192 k-points, bands at 121 k-points): 7 s on 16 vCPUs (AMD EPYC).", "r²SCAN single point with density of states (9 atoms, 108 k-points, 864-point k-mesh for the density of states): 17 s on 4 vCPUs (Intel Xeon).", "r²SCAN+SOC single point with density of states (9 atoms, 108 k-points, 864-point k-mesh for the density of states): 41 s on 16 vCPUs (Intel Xeon).", "Together these used 28 vCPU-minutes."]}}